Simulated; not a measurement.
{"formula": "Au3InGa2", "space_group": "P2_1/m", "property": "orbital make-up of the electronic states", "method": {"name": "r²SCAN, with Löwdin's projections of the states", "program": "our DFT code", "known_error": "In our tests on 61 crystals, our DFT code and VASP agreed within 0.05 eV on a centre and 1 point on a share nine times in ten, but another choice of orbitals often changes a share by 10 to 60% of itself, and typically moves a centre by 0.1 eV, or by 0.3 for an early metal's d and 0.7 for a metal's p."}, "notes": ["Our DFT code projects the states on free atoms' orbitals, made orthogonal by Löwdin's method, and our own script averages over energy, so counts and shares are approximate.", "A shell's centre is the mean energy of the middle 80% of its filled states, over all its element's atoms, and its marks are the means around their 10% and 90% points. Its count includes its share of the bonds, so a formally empty shell has one too.", "Energies are from the Fermi level, and states are counted down to −12 eV, or −17 for In 5s, In 5p, Ga 4s and Ga 4p. A shell may have gaps between its marks, so its centre is a mean and needn't be a level. Weight in a distant band can pull a mark far out, and the centre too.", "Densities of states are of both spins, and are converged to about 5%, except beside narrow peaks and in dips. Those at the Fermi level are averaged over about 0.1 eV, so beside a steep edge they take in its tail.", "The rest of the states lies in shells that aren't named, such as most elements' outer s, or in no orbital, as between the atoms. Most metals' empty p shells aren't projected on, so their neighbours' counts and shares take in part of that weight.", "These states are calculated without spin–orbit coupling, which would split Au 5d and In 5p."], "structure": {"cell": {"a": 6.528, "b": 4.302, "c": 8.491, "beta": 95.46}, "sites": [["Au", "2e", 0.1727, 0.25, 0.1565], ["Au", "2e", 0.2079, 0.25, 0.4899], ["Au", "2e", 0.3026, 0.25, 0.8435], ["In", "2e", 0.5859, 0.25, 0.3465], ["Ga", "2e", 0.6973, 0.25, 0.9798], ["Ga", "2e", 0.924, 0.25, 0.6868]], "relaxed_in": "r²SCAN", "starting_structure": "a calculated one from the Alexandria database"}, "values": {"filled_shells": {"Au 5d": {"electrons_per_atom": 9.6, "centre_eV": -5.11, "lower_mark_eV": -6.6, "upper_mark_eV": -3.7}, "In 5s": {"electrons_per_atom": 1.3, "centre_eV": -5.4, "lower_mark_eV": -8.5, "upper_mark_eV": -1.0}, "In 5p": {"electrons_per_atom": 1.9, "centre_eV": -3.89, "lower_mark_eV": -8.1, "upper_mark_eV": -0.6}, "Ga 4s": {"electrons_per_atom": 1.4, "centre_eV": -6.38, "lower_mark_eV": -9.4, "upper_mark_eV": -1.4}, "Ga 4p": {"electrons_per_atom": 2.2, "centre_eV": -3.88, "lower_mark_eV": -7.8, "upper_mark_eV": -0.6}}, "states_at_the_fermi_level_per_eV_per_atom": 0.31, "mean_states_per_eV_per_atom_in_ranges_from_the_fermi_level": {"−1.5 to 0 eV": 0.34, "−0.3 to 0 eV": 0.32, "0 to 0.3 eV": 0.32, "0 to 1.5 eV": 0.32}, "shares_at_the_fermi_level_percent": {"Ga 4p": 40, "In 5p": 16, "Au 5d": 13, "Ga 4s": 10, "In 5s": 7, "the rest": 14}, "states_at_the_fermi_level_per_eV_per_atom_of_its_element": {"Au 5d": 0.083, "In 5s": 0.13, "In 5p": 0.29, "Ga 4s": 0.092, "Ga 4p": 0.37}}, "ground_state": {"method": "r²SCAN", "program": "our DFT code", "energy_above_hull_meV_per_atom": 58, "magnetic_order": "none"}, "notes_on_the_results": {"notes": ["Within 1.5 eV of the Fermi level the density of states, per eV and atom and averaged over about 0.1 eV, is highest (0.41) at −1.35 eV. Within 1.5 eV of the Fermi level it is lowest (0.29) at +1.30 eV."]}, "run_times": {"this_property": ["Our DFT code, r²SCAN single point with density of states (12 atoms, 240 k-points, 1,200-point k-mesh for the density of states): 48 s on 16 vCPUs (AMD EPYC)."]}}